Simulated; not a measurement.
{"defect": "a vacancy of N", "passivant": "F", "place": "3.4 Å into the amorphous Si₃N₄ from interface 1, the metal face, (0001), of Al₀.₂₅Ga₀.₇₅N under Si₃N₄", "stack": "Si₃N₄ on the polar faces of Al₀.₂₅Ga₀.₇₅N", "series": ["the passivants of one N vacancy (at N262, a vacancy of N) in a stack of Si₃N₄ on the polar faces of Al₀.₂₅Ga₀.₇₅N, by the passivant", "F at the N vacancy of amorphous Si₃N₄ in a stack of Si₃N₄ on the polar faces of Al₀.₂₅Ga₀.₇₅N, by its depth at interface 1, the metal face, (0001), of Al₀.₂₅Ga₀.₇₅N under Si₃N₄", "F, at the vacancy that N262 leaves in a stack of Si₃N₄ on the polar faces of Al₀.₂₅Ga₀.₇₅N, and in stacks of the same bonding, by the channel's share of Al"], "model": "The clean cell has 292 atoms and is 11.5 × 11.5 Å in the plane. It repeats 12 Å of Al₀.₂₅Ga₀.₇₅N and 11 Å of amorphous Si₃N₄, with no vacuum. In the plane the Al₀.₂₅Ga₀.₇₅N has r²SCAN's lattice constant of GaN (a = 3.184 Å). About a quarter of each plane's cations are Al, at random, but its band edges are an ordered alloy's. The film is one small network of about 3.0 g/cm³, which stands in for the glass. 10% of its atoms are H, which its band edges and permittivity leave out. Interface 1 has ten Ga–N and three Al–N bonds to the film. Interface 2 has seven N–Si bonds to the film, with three threefold N atoms left unbonded to it. Both faces' bonding was chosen by counting electrons, to fill every bond and to offset the crystal's polarisation. In r²SCAN the highest filled level, which lies mostly on N in the film, is 0.5 eV over the channel's valence edge. The cell has one twofold N atom, five fourfold N atoms and one fivefold Si atom. The cell has the bonds of a model of Si₃N₄ on the polar faces of GaN. That is one of 48 networks that were annealed by switching bonds under a model of springs, with 21 H atoms on chosen sorts of site. The learned potential PET-MAD relaxed the lowest, and r²SCAN chose among eight for a low energy, a clean gap, a small field in the channel and a usual density. The cell was aged until 47 anneals and pushes with PET-MAD proposed nothing that r²SCAN put 0.01 eV lower. r²SCAN then relaxed its atoms and its period. A real interface has many local structures, and this is only one.", "method": "Plane-wave PAW DFT in our DFT code, with waves that fade out about a cutoff of 510 eV and end at 561, the one k-point (¼, ¼, ¼) and 0.01 eV of Gaussian smearing. The meta-GGA r²SCAN and the screened hybrid HSE06 each relaxed all the atoms, at a fixed lattice. The learned potential PET-MAD, which knows no charge, relaxed 72 starts of the bare defect and 48 with the passivant, and proposed their forms. Rough neutral single points, and then the relaxed states' orbitals, suggested which charges could be stable with the Fermi level between about 0.3 and 5.0 eV on HSE06's scale below. No charge past ±4 was tried, nor past ±2 in a cell that differs from the clean one only by an O atom or an added H. r²SCAN relaxed the likeliest forms, and any that were built by rule, with the charge +3, +2, +1, 0, −1 or −2 when bare and +2, +1 or 0 with the passivant. In each charge that the bare defect or the passivated one held, it also relaxed any new form among the lowest two that another learned potential found from those forms and 32 or more distortions. For the bare and the passivated defect that search had two rounds, whose starts and forms are counted together, repeats included. The second had more and other distortions, and handed up to twice as many forms to r²SCAN. HSE06 relaxed the lowest of them, and further starts. Each charge's lowest state was then solved again with a free spin and a search for lower electronic states. A charge counts only if it stays at the defect, and its periodic images are removed by this study's own solution of Komsa and Pasquarello's model for layered dielectrics. The single points are only of the charges that HSE06 holds. So small a cell can't show a shallow level. A layer's band edges are calculated apart, in the same functional on a k-mesh, and lined up by the potential at its inner atoms. They are the bulk material's, and lack a thin layer's confinement, though a monolayer's are those of the lone sheet. A crystal's have r²SCAN's shift from spin–orbit coupling, which nothing else has, and a glass's lie in the tails of its bands. No energy has vibrations or temperature.", "known_errors": "Against 10 measured activation energies of H₂'s reaction with dangling bonds and of the H's loss, with zero-point terms, HSE06 was 0.35 eV off on average (16% of their size). That missed our marks, but beat predicting no change between like cases. The others' mean misses were: HISS 0.36 eV (17%), r²SCAN 0.39 eV (18%). At the Si and Ge of a channel, its barriers counted from H₂ in the gas were on average 0.33 eV too low (21%), and its energies to free an H atom 0.48 eV too high (18%). Some of the measured barriers count from H₂ dissolved in the oxide, which could move that first error by 0.1 eV (6%) either way. Those are all in Si, SiGe, SiC or SiO₂, and no other material's, passivant's or step's energy was checked. r²SCAN's anharmonic X–H stretches were on average 2.6% from 12 measured ones, some of them on free surfaces. That failed our check, as it did no better between like cases than predicting no change. Against 10 measured levels of dangling bonds at Si and SiC under SiO₂, HSE06 was 0.58 eV off on average (28% of the gap). That failed our check, as it did no better between like cases than predicting no change. On Si its +1/0 levels were on average 0.31 eV too low (28%), and its 0/−1 levels 0.13 eV too high (12%). On SiC those of a C adatom over a second-layer C, which may not be the measured centre, were 2.01 eV too high (62%). On the hollow site, which was tried afterwards, its +1/0 level was 0.43 eV too low (13%), and its 0/−1 level 0.92 eV too high (28%). Against 46 measured levels of main-group defects in bulk crystals, placed in the middle of such stacks' channels, HSE06 gave a value for 43, and was 0.13 eV off on average (7% of the gap). That missed our marks, but beat predicting no change between like cases. Against 24 measured levels of transition metals placed likewise, HSE06 was 0.18 eV off on average (13% of the gap). That passed our check. Against 9 measured levels in insulators, which are less surely assigned, HSE06 gave a value for 7, and was 0.54 eV off on average (8% of the insulator's calculated gap), mostly too low. That missed our marks, but beat predicting no change between like cases. Against 36 measured valence offsets at insulators, HSE06 was 0.73 eV off on average (36% of their size), mostly too low. That missed our marks, but beat predicting no change between like cases. HSE06's isotropic hyperfine couplings were a median of 22% from 9 measured ones. That missed our marks, but beat predicting no change between like cases. This stack's HSE06 barrier for holes from Al₀.₂₅Ga₀.₇₅N into amorphous Si₃N₄, at its (0001) face, is 0.83 eV (19% of the latter layer's calculated gap) under one laboratory's measurement. This stack's HSE06 barrier for electrons from Al₀.₂₅Ga₀.₇₅N into amorphous Si₃N₄, at its (0001) face, is 0.70 eV (94%) over one laboratory's measurement. At the nitride's K centre (a dangling bond on Si with three N behind it), HSE06 had the neutral's spin on that Si, as measured, at 6 of 6 sites, and the measured negative U at 2 of 6 sites (with no value at 1). The mean of its two levels was 1.22 eV too low (27% of the gap). This is no independent check. A 4×4 k-mesh moved r²SCAN's formation energies of seven defects by up to 0.03 eV (about 1%) in a stack on Si that is 12 Å wide, and a Si vacancy's by 0.18 eV (about 5%) in one of 11 Å. The search for forms had one round unless the method says two, and it can miss a lower one, above all in a glass. After one round, a harder search put some charge over 0.1 eV lower in r²SCAN in 18 of 70 random defects, by 0.55 eV on average (19% of those formation energies) and up to 1.3. After two, a third round did so in 8 of 50 others, by 0.47 eV on average (23% of those formation energies) and up to 1.0. A state with fewer than two unpaired electrons had our DFT code's light search for lower electronic states, and its standard one lowered none of 180 such states. In 139 defects, VASP's r²SCAN levels on the same structures differed by 0.02 eV on average (0.8% of the first layer's HSE06 gap). In 73 cases drawn at random, a wider search from another seed found a passivated form over 0.1 eV lower in r²SCAN for 21, by up to 3.44 eV (74% of its binding energy). In 69 cases, VASP's r²SCAN binding energy on the same structures differed by 0.03 eV on average (0.5%).", "notes": ["The lone interstitial: In HSE06's charge −1 it brings the new bonds Si190–N245, Si206–N269 and Si206–F293. Charge +1 is lower in part of the gap, with holes in a new bond between two of the stack's anions beside the F.", "In HSE06 the valence band of amorphous Si₃N₄ reaches into the gap of Al₀.₂₅Ga₀.₇₅N, to 0.60 eV, so a level or a Fermi level under that lies in that band.", "Bare: In HSE06 these atoms have left their sites in the clean stack, by up to 1.5 Å: in charge 0 and −1, Si225. The energies and levels of such a charge include that rearrangement.", "Bare: In charge −1 the atoms ended in different forms in HSE06 and r²SCAN, so part of their difference is one of structure."], "conventions": "Edges, levels and orbitals count from each functional's own valence edge of Al₀.₂₅Ga₀.₇₅N, where that layer comes nearest to the bare defect, though a lone interstitial inside that layer counts from the edge at its own place. A built-in field makes that edge vary with depth, which moves any energy that changes the charge. A binding energy is what it takes to remove the passivant, and a reaction energy is negative where passivation gives energy off. An energy at an edge or at mid-gap has the Fermi level there in Al₀.₂₅Ga₀.₇₅N, and each defect in its lowest held charge. Atoms keep their numbers in the clean stack, added ones follow those, and z runs across the layers. Each near atom is at its periodic image nearest the defect, so a bond may cross the cell's edge. An IAO charge is an atom's charge in our DFT code's intrinsic atomic orbitals.", "band_edges_eV": {"HSE06": {"Al₀.₂₅Ga₀.₇₅N": {"valence": 0.0, "conduction": 3.72}, "amorphous Si₃N₄": {"valence": 0.6, "conduction": 5.04}}, "HISS": {"Al₀.₂₅Ga₀.₇₅N": {"valence": 0.0, "conduction": 4.6}, "amorphous Si₃N₄": {"valence": 0.54, "conduction": 5.81}}, "TASK": {"Al₀.₂₅Ga₀.₇₅N": {"valence": 0.0, "conduction": 3.68}, "amorphous Si₃N₄": {"valence": 0.68, "conduction": 5.19}}, "r²SCAN": {"Al₀.₂₅Ga₀.₇₅N": {"valence": 0.0}, "amorphous Si₃N₄": {"valence": 0.67, "conduction": 4.23}}, "G₀W₀ from HSE06, in the bulk crystal, on HSE06's scale, with no like correction to the defect's levels": {"known_error": "G₀W₀'s edges aren't shown to be better than the hybrids'. It has no vertex terms or vibrations, its gap of Si is 1.41 eV, or 26% over the 1.12 measured at room temperature, and a start from r²SCAN made seven crystals' gaps 6 to 15% narrower.", "Al₀.₂₅Ga₀.₇₅N": {"valence": -0.83, "conduction": 3.66}}}, "binding_energy_eV": {"against a free F atom": {"with both in charge 0": {"HSE06": 5.36, "HISS": 5.48, "r²SCAN": 5.55}, "at the valence edge": {"HSE06": 7.02, "r²SCAN": 6.68}, "at mid-gap": {"HSE06": 5.16, "r²SCAN": 5.23}, "at the conduction edge": {"HSE06": 4.61, "HISS": 4.42, "r²SCAN": 5.12}}, "against interstitial F, as found at one place 4.7 Å into the amorphous Si₃N₄": {"at the valence edge, with that as the fluoride ion": {"HSE06": 6.01, "r²SCAN": 4.7}}}, "reaction_energy_at_mid-gap_eV": {"exchanging atoms with F₂ molecules": {"r²SCAN": -4.38}}, "effect on the gap of Al₀.₂₅Ga₀.₇₅N": {"bare, it has a deep level in the gap; with the passivant, it has a deep level in the gap": ["HSE06", "HISS", "TASK", "r²SCAN"]}, "lowest_held_charges_as_the_Fermi_level_rises_through_that_gap": {"bare": {"HSE06": ["+1", "0", "−1"], "HISS": ["+1", "0", "−1"], "TASK": ["+1", "0", "−1"], "r²SCAN": ["+1", "0", "−1"]}, "passivated": {"HSE06": ["+2", "0"], "HISS": ["+2", "0"], "TASK": ["+2", "0"], "r²SCAN": ["+2", "0"]}}, "charge_transition_levels_eV": {"bare": {"0/−1": {"HSE06": 2.97, "HISS": 3.55, "TASK": 2.73, "r²SCAN": 2.47}}, "passivated": {"+2/0": {"HSE06": 2.28, "HISS": 2.77, "TASK": 2.07, "r²SCAN": 1.7}}}, "agreement_of_the_functionals": {"spread_of_the_binding_energy_at_mid-gap": "0.30 eV, or 6% of HSE06's binding energy", "all_give_the_reaction_with_the_elements_one_sign": true}, "bare_at_mid-gap_in_HSE06": [{"charge": "+1", "net_spin_moment_mu_B": 0, "atoms": [{"atom": "Si202", "bonds_angstrom": {"N247": 1.733, "N289": 1.748, "N284": 1.763, "Si225": 2.625}, "bond_angles_degrees": [86.8, 98.7, 99.8, 108.4, 127.0, 129.3], "iao_charge": 1.11, "iao_charge_in_the_clean_stack": 1.49}, {"atom": "Si225", "bonds_angstrom": {"N287": 1.717, "N255": 1.762, "N275": 1.8, "Si202": 2.625}, "bond_angles_degrees": [98.3, 99.4, 100.1, 101.6, 111.4, 138.8], "iao_charge": 1.12, "iao_charge_in_the_clean_stack": 1.5}, {"atom": "Si198", "bonds_angstrom": {"N243": 1.68, "N253": 1.688, "N238": 1.698, "N133": 2.063}, "bond_angles_degrees": [95.1, 97.0, 97.6, 114.4, 118.1, 123.7], "iao_charge": 1.47, "iao_charge_in_the_clean_stack": 1.47}], "distances_across_the_defect_angstrom": {"Si202–Si225": 2.63, "Si202–Si198": 3.56, "Si225–Si198": 3.81}, "new_bonds_angstrom": {"N133–Si198": 2.06, "Si202–Si225": 2.63}, "largest_move_of_a_host_atom_angstrom": {"within 5 Å": 0.81, "beyond": 0.09}, "localised_orbitals": [{"eV": 4.73, "spin": "both", "filling": 0.0, "share_on_the_near_atoms": 0.48, "largest_shares": {"Si225": 0.16, "Si202": 0.15, "Si201": 0.05, "N275": 0.03}}, {"eV": 5.11, "spin": "both", "filling": 0.0, "share_on_the_near_atoms": 0.41, "largest_shares": {"Si202": 0.09, "Si225": 0.07, "Si198": 0.05, "H170": 0.03}}], "included_correction_for_periodic_images_eV": 0.07}], "passivated_in_HSE06": [{"charge": "+2", "net_spin_moment_mu_B": 0, "atoms": [{"atom": "F293", "bonds_angstrom": {"Si202": 1.763, "Si225": 1.808}, "bond_angles_degrees": [133.0], "iao_charge": -0.43}], "new_bonds_angstrom": {"N133–Si198": 1.98, "Si202–F293": 1.76, "Si225–F293": 1.81}, "largest_move_of_a_host_atom_angstrom": {"within 5 Å": 0.87, "beyond": 0.27}, "included_correction_for_periodic_images_eV": 0.38, "near_atoms_angstrom": {"F293": [0.41, 1.49, 0.57], "H170": [0.87, -1.49, 0.8], "N243": [-1.0, -2.02], "Si198": [0.18, 0.64, -2.2], "N169": [1.04, 0.2], "Si202": [-1.2, 2.07, 1.0], "Si225": [1.84, 1.56], "N284": [-2.39, 1.02, 0.41], "Si208": [1.0, -2.09, -1.47], "H166": [-1.34, -0.54, 2.35], "N238": [-1.18, 1.64, -1.94], "N253": [1.78, 1.15, -1.89], "N287": [1.23, -0.14, 2.6], "N275": [2.92, 0.2, 0.51], "Si200": [-2.65, 0.97, -1.32], "Si211": [3.07, 0.22], "Si165": [-0.6, 3.32]}}, {"charge": "0", "net_spin_moment_mu_B": 0, "atoms": [{"atom": "F293", "bonds_angstrom": {"Si198": 1.643}, "iao_charge": -0.52}], "new_bonds_angstrom": {"Si198–F293": 1.64, "Si202–Si225": 2.61}, "largest_move_of_a_host_atom_angstrom": {"within 5 Å": 0.42, "beyond": 0.14}, "included_correction_for_periodic_images_eV": 0.0}], "higher_forms_with_the_passivant": {"charge +2": {"r²SCAN": [{"eV_higher": 0.1, "net_spin_moment_mu_B": 0, "new_bonds_angstrom": {"Si198–F293": 2.03, "Si202–F293": 1.68, "Si225–N245": 1.88}}, {"eV_higher": 0.44, "net_spin_moment_mu_B": 0, "new_bonds_angstrom": {"N133–Si198": 2.01, "N173–Si212": 1.86, "Si202–F293": 1.85, "Si225–F293": 1.75}, "broken_bonds_angstrom": {"Si212–N247": 2.96}}]}, "charge 0": {"r²SCAN": [{"eV_higher": 0.41, "net_spin_moment_mu_B": 0, "new_bonds_angstrom": {"Si198–Si202": 2.53, "Si225–F293": 1.6}}, {"eV_higher": 0.45, "net_spin_moment_mu_B": 0, "new_bonds_angstrom": {"N169–Si231": 1.8, "H170–Si198": 1.49, "Si202–F293": 1.8}, "broken_bonds_angstrom": {"N155–Si231": 3.06, "N169–H170": 2.89}}]}}, "charges_tried_and_not_held_with_the_passivant": {"HSE06": {"+1": "an electron lay in the stack's own empty states, wholly or in part"}, "r²SCAN": {"+1": "the charge or a change of bonds went elsewhere in the stack"}}, "run_times": ["r²SCAN relaxation in our DFT code, 49 runs (291 to 293 atoms): 58 to 2,036 s each on 16 vCPUs (AMD EPYC, AMD EPYC 9755, Intel Xeon, Intel Xeon 6975P-C).", "search of the defect's forms with the learned potential PET-MAD, 6 runs (291 to 293 atoms): 272 to 1,302 s each on 16 vCPUs (AMD EPYC, Intel Xeon).", "r²SCAN single point with a search for lower states in our DFT code, 9 runs (291 to 293 atoms): 137 to 378 s each on 16 vCPUs (AMD EPYC, Intel Xeon, Intel Xeon 6975P-C).", "r²SCAN rough single points on the proposed forms in our DFT code, 16 runs (291 to 293 atoms): 26 to 304 s each on 16 vCPUs (AMD EPYC, AMD EPYC 9755, Intel Xeon).", "relaxations with a learned potential, and not DFT, 16 runs (291 to 293 atoms): 5 to 32 s each on one shared H100.", "HSE06 relaxation in our DFT code, 5 runs (291 to 293 atoms): 342 to 1,275 s each on 16 vCPUs (AMD EPYC, Intel Xeon 6975P-C, Intel Xeon Platinum 8259CL).", "HSE06 single point with a search for lower states in our DFT code, 3 runs (291 to 292 atoms): 34 to 40 s each on one H200.", "HSE06 relaxation in our DFT code, 3 runs (291 atoms): 19 to 29 s each on one H200.", "HSE06 relaxation in our DFT code, 4 runs (291 to 292 atoms): 17 to 39 s each on one H100.", "HSE06 single point with a search for lower states in our DFT code, 3 runs (291 to 292 atoms): 34 to 40 s each on one H100.", "HISS single point with a search for lower states in our DFT code, 3 runs (291 to 292 atoms): 52 to 58 s each on one H100.", "HISS single point with a search for lower states in our DFT code, 3 runs (291 to 292 atoms): 48 to 59 s each on one H200.", "TASK single point with a search for lower states in our DFT code, 4 runs (291 to 292 atoms): 134 to 237 s each on 16 vCPUs (AMD EPYC).", "r²SCAN relaxation in our DFT code, 13 runs (292 atoms): 12 to 31 s each on one H100.", "r²SCAN single point with a search for lower states in our DFT code, 2 runs (292 atoms): 15 to 22 s each on one H100.", "TASK single point with a search for lower states in our DFT code, 2 runs (292 atoms): 13 to 14 s each on one H100.", "HSE06 relaxation in our DFT code (293 atoms): 774 s on 32 vCPUs (AMD EPYC).", "HSE06 single point with a search for lower states in our DFT code, 3 runs (293 atoms): 1,108 to 1,239 s each on 32 vCPUs (AMD EPYC 9755, Intel Xeon)."]}